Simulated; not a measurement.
{"formula": "Li2NiSn3O8", "space_group": "R-3m", "property": "altermagnetism and spin splitting", "method": {"name": "r²SCAN+U (U = 2.4 eV on Ni)", "program": "dft", "known_error": "Its classing of a given order agreed with a second analysis for all 137 antiferromagnets in our tests, so it is as sure as the calculated order and structure."}, "notes": ["In the calculated order, spins are opposed in all of the Ni–Ni pairs at 6.09 Å and in none at 6.24 Å. The real crystal's pattern can be another.", "The values leave out spin–orbit coupling.", "The remaining notes are on the crystal's structure and ground state.", "In our tests on oxides of divalent Mn or Ni, the gap in r²SCAN with a U was mostly too narrow, by up to 1.8 eV.", "r²SCAN+U can choose the wrong magnetic order, or give one to a crystal that really has none."], "values": {"is_altermagnet": false, "largest_spin_moment_within_a_sphere_μB": 1.7}, "structure": {"cell": {"a": 6.242, "c": 14.725}, "sites": [["Li", "6c", 0, 0, 0.3807], ["Ni", "3a", 0, 0, 0], ["Sn", "9d", 0.5, 0, 0.5], ["O", "6c", 0, 0, 0.2428], ["O", "18h", 0.1512, 0.8488, 0.0895]], "relaxed_in": "r²SCAN+U (U = 2.4 eV on Ni)", "starting_structure": "a calculated one, made by putting other elements into a structure from the Materials Project or the Crystallography Open Database and relaxing it with the learned potential PET-OMat"}, "ground_state": {"method": "r²SCAN+U", "program": "dft", "energy_above_hull_meV_per_atom": 9, "magnetic_order": "antiferromagnetic"}, "notes_on_the_results": {"notes": ["It isn't an altermagnet, since a translation takes one spin's atoms to the other's, which makes the two spins' bands the same at every k-point. None of the orders that were searched is one."]}}